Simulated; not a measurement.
{"series": "Binding of F⁻, to give Sn(IV) with n × fluoride, at a net charge of +4 − n", "what_changes": "the number of ligands, n", "about": "These values are gathered from the members' own records, and the series may have further members that aren't given here. A pair of members is compared in the methods that have both. The methods disagree on it if two put it in opposite orders, each by more than any stated margin, and it's otherwise too close to tell if one is within that margin. Signs are counted likewise. A percentage is null where the mean size is within the margin. Agreement between methods doesn't show that they're right.", "quantities": [{"quantity": "log₁₀ K of binding, with 12 outer waters", "methods_and_checks": ["Single points in def2-TZVPD and SMD water, with any CCSD(T) in a local approximation (DLPNO) and near its basis limit, on B3LYP-D4's structures and vibrations of the lowest forms that a learned potential proposed, at 25 °C. Any CCSD(T) has ωB97M-V's outer waters. All methods share their arrangements, which scatter by about 6 kJ/mol a solute, so small differences between members may be chance. Against 553 binding constants that were measured, or follow from measured constants, ωB97M-V's values with 12 outer waters were 2.5 powers of ten off on average (50% of their mean size), with a mean error of +1.8. The other methods' average misses were: PBE0-D3(BJ) 3.3, r²SCAN-D4 2.9, CCSD(T) 2.5 (on 131). Between like-charged cases that differ only in the ion or the ligand, the 2741 changes were off by 67% of their measured mean size, and 92% of the 1754 of a power of ten or more had the right sign. Within one oxidation state, the 2708 changes were off by 67% of their measured mean size, and 92% of the 1736 of a power of ten or more had the right sign. The check of ωB97M-V, whose marks were 2 powers of ten, 50% and 85%, was missed."], "members": [{"member": "n = 1", "note": "[Sn(H₂O)₆]⁴⁺ + F⁻ ⇌ [SnF(H₂O)₅]³⁺ + H₂O.", "ωB97M-V": 10.9, "PBE0-D3(BJ)": 10.4, "r²SCAN-D4": 10.1, "CCSD(T)": 13.4}, {"member": "n = 2", "note": "[SnF(H₂O)₅]³⁺ + F⁻ ⇌ [SnF₂(H₂O)₄]²⁺ + H₂O.", "ωB97M-V": 8.3, "PBE0-D3(BJ)": 7.6, "r²SCAN-D4": 8.2, "CCSD(T)": 10.5}, {"member": "n = 3", "note": "[SnF₂(H₂O)₄]²⁺ + F⁻ ⇌ [SnF₃(H₂O)₃]⁺ + H₂O.", "ωB97M-V": 4.6, "PBE0-D3(BJ)": 3.8, "r²SCAN-D4": 3.5, "CCSD(T)": 6.7}, {"member": "n = 4", "note": "[SnF₃(H₂O)₃]⁺ + F⁻ ⇌ [SnF₄(H₂O)₂] + H₂O.", "ωB97M-V": 5.1, "PBE0-D3(BJ)": 5.0, "r²SCAN-D4": 4.6, "CCSD(T)": 6.8}, {"member": "n = 5", "note": "[SnF₄(H₂O)₂] + F⁻ ⇌ [SnF₅(H₂O)]⁻ + H₂O.", "ωB97M-V": 4.7, "PBE0-D3(BJ)": 3.2, "r²SCAN-D4": 3.4, "CCSD(T)": 6.2}, {"member": "n = 6", "note": "[SnF₅(H₂O)]⁻ + F⁻ ⇌ [SnF₆]²⁻ + H₂O.", "ωB97M-V": 0.8, "PBE0-D3(BJ)": -0.6, "r²SCAN-D4": -0.9, "CCSD(T)": 2.0}], "agreement": {"margin": 0.5, "all methods": {"on_each_member's_sign": {"agree": 5, "disagree": 1}, "on_each_pair's_order": {"agree": 12, "disagree": 0, "too_close_to_tell": 3}}, "PBE0-D3(BJ) against ωB97M-V": {"on_each_member's_sign": {"agree": 5, "disagree": 1}, "on_each_pair's_order": {"agree": 12, "disagree": 0, "too_close_to_tell": 3}, "mean_difference": -0.833, "mean_absolute_difference_as_percent_of_the_mean_size": 14.5, "mean_absolute_difference_in_changes_between_members_as_percent_of_their_mean_size": 15.8}, "r²SCAN-D4 against ωB97M-V": {"on_each_member's_sign": {"agree": 5, "disagree": 1}, "on_each_pair's_order": {"agree": 12, "disagree": 0, "too_close_to_tell": 3}, "mean_difference": -0.917, "mean_absolute_difference_as_percent_of_the_mean_size": 16.0, "mean_absolute_difference_in_changes_between_members_as_percent_of_their_mean_size": 17.3}, "CCSD(T) against ωB97M-V": {"on_each_member's_sign": {"agree": 6, "disagree": 0}, "on_each_pair's_order": {"agree": 12, "disagree": 0, "too_close_to_tell": 3}, "mean_difference": 1.87, "mean_absolute_difference_as_percent_of_the_mean_size": 32.6, "mean_absolute_difference_in_changes_between_members_as_percent_of_their_mean_size": 14.5}}}, {"quantity": "log₁₀ K of binding, with no outer waters", "methods_and_checks": ["Single points in def2-TZVPD and SMD water, with any CCSD(T) in a local approximation (DLPNO) and near its basis limit, on B3LYP-D4's structures and vibrations of the lowest forms that a learned potential proposed, at 25 °C. Each species' form was chosen by ωB97M-V, allowing for outer waters, and so needn't be its lowest without them, or in another method. Against 553 binding constants that were measured, or follow from measured constants, ωB97M-V's values with no outer waters were 9.3 powers of ten off on average (185% of their mean size), with a mean error of +9.3. The other methods' average misses were: PBE0-D3(BJ) 10.0, r²SCAN-D4 10.1, LC-ωPBE-D3(BJ) 10.4, CCSD(T) 9.1 (on 188). Between like-charged cases that differ only in the ion or the ligand, the 2741 changes were off by 121% of their measured mean size, and 93% of the 1754 of a power of ten or more had the right sign. Within one oxidation state, the 2708 changes were off by 120% of their measured mean size, and 93% of the 1736 of a power of ten or more had the right sign. The check of ωB97M-V, whose marks were 2 powers of ten, 50% and 85%, was missed."], "members": [{"member": "n = 1", "note": "[Sn(H₂O)₆]⁴⁺ + F⁻ ⇌ [SnF(H₂O)₅]³⁺ + H₂O.", "ωB97M-V": 32.4, "PBE0-D3(BJ)": 32.6, "r²SCAN-D4": 33.9, "LC-ωPBE-D3(BJ)": 31.4, "CCSD(T)": 34.9}, {"member": "n = 2", "note": "[SnF(H₂O)₅]³⁺ + F⁻ ⇌ [SnF₂(H₂O)₄]²⁺ + H₂O.", "ωB97M-V": 29.1, "PBE0-D3(BJ)": 29.2, "r²SCAN-D4": 30.6, "LC-ωPBE-D3(BJ)": 28.1, "CCSD(T)": 31.3}, {"member": "n = 3", "note": "[SnF₂(H₂O)₄]²⁺ + F⁻ ⇌ [SnF₃(H₂O)₃]⁺ + H₂O.", "ωB97M-V": 27.8, "PBE0-D3(BJ)": 27.9, "r²SCAN-D4": 29.0, "LC-ωPBE-D3(BJ)": 27.1, "CCSD(T)": 29.9}, {"member": "n = 4", "note": "[SnF₃(H₂O)₃]⁺ + F⁻ ⇌ [SnF₄(H₂O)₂] + H₂O.", "ωB97M-V": 24.4, "PBE0-D3(BJ)": 24.5, "r²SCAN-D4": 25.5, "LC-ωPBE-D3(BJ)": 23.8, "CCSD(T)": 26.2}, {"member": "n = 5", "note": "[SnF₄(H₂O)₂] + F⁻ ⇌ [SnF₅(H₂O)]⁻ + H₂O.", "ωB97M-V": 20.8, "PBE0-D3(BJ)": 20.8, "r²SCAN-D4": 21.8, "LC-ωPBE-D3(BJ)": 20.2, "CCSD(T)": 22.3}, {"member": "n = 6", "note": "[SnF₅(H₂O)]⁻ + F⁻ ⇌ [SnF₆]²⁻ + H₂O.", "ωB97M-V": 17.6, "PBE0-D3(BJ)": 17.4, "r²SCAN-D4": 18.4, "LC-ωPBE-D3(BJ)": 17.1, "CCSD(T)": 18.8}], "agreement": {"margin": 0.5, "all methods": {"on_each_member's_sign": {"agree": 6, "disagree": 0}, "on_each_pair's_order": {"agree": 15, "disagree": 0}}, "PBE0-D3(BJ) against ωB97M-V": {"on_each_member's_sign": {"agree": 6, "disagree": 0}, "on_each_pair's_order": {"agree": 15, "disagree": 0}, "mean_difference": 0.05, "mean_absolute_difference_as_percent_of_the_mean_size": 0.5, "mean_absolute_difference_in_changes_between_members_as_percent_of_their_mean_size": 2.2}, "r²SCAN-D4 against ωB97M-V": {"on_each_member's_sign": {"agree": 6, "disagree": 0}, "on_each_pair's_order": {"agree": 15, "disagree": 0}, "mean_difference": 1.18, "mean_absolute_difference_as_percent_of_the_mean_size": 4.7, "mean_absolute_difference_in_changes_between_members_as_percent_of_their_mean_size": 5.0}, "LC-ωPBE-D3(BJ) against ωB97M-V": {"on_each_member's_sign": {"agree": 6, "disagree": 0}, "on_each_pair's_order": {"agree": 15, "disagree": 0}, "mean_difference": -0.733, "mean_absolute_difference_as_percent_of_the_mean_size": 2.9, "mean_absolute_difference_in_changes_between_members_as_percent_of_their_mean_size": 3.7}, "CCSD(T) against ωB97M-V": {"on_each_member's_sign": {"agree": 6, "disagree": 0}, "on_each_pair's_order": {"agree": 15, "disagree": 0}, "mean_difference": 1.88, "mean_absolute_difference_as_percent_of_the_mean_size": 7.4, "mean_absolute_difference_in_changes_between_members_as_percent_of_their_mean_size": 8.7}}}, {"quantity": "the product's shortest bond from the centre to that ligand, in Å", "methods_and_checks": ["B3LYP-D4 in C-PCM water, with no outer waters. Each species' form was chosen by ωB97M-V, allowing for outer waters, and so needn't be its lowest without them, or in another method."], "members": [{"member": "n = 1", "note": "In [SnF(H₂O)₅]³⁺.", "B3LYP-D4": 1.933}, {"member": "n = 2", "note": "In [SnF₂(H₂O)₄]²⁺.", "B3LYP-D4": 1.941}, {"member": "n = 3", "note": "In [SnF₃(H₂O)₃]⁺.", "B3LYP-D4": 1.956}, {"member": "n = 4", "note": "In [SnF₄(H₂O)₂].", "B3LYP-D4": 1.97}, {"member": "n = 5", "note": "In [SnF₅(H₂O)]⁻.", "B3LYP-D4": 1.985}, {"member": "n = 6", "note": "In [SnF₆]²⁻.", "B3LYP-D4": 2.006}]}]}